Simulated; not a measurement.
{"formula": "Ca4Al2Si2O11", "space_group": "C2", "property": "refractive index and optical absorption", "method": {"name": "r²SCAN by independent particles, moved to HSE06's gap, without excitons, local fields, phonons or spin–orbit coupling", "program": "dft", "known_error": "In our tests on 54 crystals with direct gaps over 1.2 eV, it missed the refractive index measured below the gap by 3% on average, while Abbe numbers were about a quarter too high, and absorption near the edge was often only half the measured."}, "notes": ["The onsets share the error of HSE06's gap. In our tests on 19 crystals other than halides to which it gave over 6 eV, HSE06 missed the measured gap, mostly an edge of absorption, by 0.65 eV on average, and was usually too narrow.", "The remaining notes are on the crystal's structure and ground state.", "The gap in r²SCAN is typically 20 to 30% too narrow, by our tests."], "values": {"refractive_index_at_long_wavelengths": 1.75, "electronic_permittivity": 3.08, "refractive_index_at_589_nm": 1.77, "refractive_index_at_589_nm_by_polarisation": {"at 9° from a": 1.76, "along b": 1.76, "nearly perpendicular to the ab plane": 1.79}, "birefringence_at_long_wavelengths": 0.021, "birefringence_at_589_nm": 0.021, "abbe_number": 64, "onset_of_direct_absorption_at_1_per_μm_eV": 7.05, "onset_above_band_gap_eV": 0.48, "onset_of_direct_absorption_at_10_per_μm_eV": 7.84, "direct_absorption_at_589_nm_per_μm": 0, "efficiency_of_an_ideal_solar_cell_0.5_μm_thick_by_direct_absorption_percent": 0.0}, "structure": {"cell": {"a": 9.146, "b": 5.206, "c": 9.126, "beta": 109.53}, "sites": [["Ca", "2a", 0, 0, 0], ["Ca", "2b", 0, 0.5685, 0.5], ["Ca", "4c", 0.2382, 0.5062, 0.2215], ["Al", "4c", 0.1277, 0.507, 0.8793], ["Si", "4c", 0.1095, 0.0158, 0.3389], ["O", "2a", 0, 0.5335, 0], ["O", "4c", 0.0163, 0.7932, 0.7536], ["O", "4c", 0.0203, 0.2895, 0.2811], ["O", "4c", 0.1662, 0.9541, 0.5194], ["O", "4c", 0.2248, 0.225, 0.9906], ["O", "4c", 0.2483, 0.9958, 0.2623]], "relaxed_in": "r²SCAN", "starting_structure": "a calculated one from the Materials Cloud three-dimensional crystals database, as copied in the data set Massive Atomic Diversity"}, "ground_state": {"method": "r²SCAN", "program": "dft", "energy_above_hull_meV_per_atom": 34, "magnetic_order": "none"}, "notes_on_the_results": {"notes": ["Every transition is moved up by 1.00 eV, which makes the least direct gap 6.58 eV, as in HSE06. That is also its band gap, to within 0.02 eV.", "The transition across r²SCAN's least direct gap, at Γ, is weak: its Kane energy 2|p|²/m is 0.17 eV, as a mean over polarisations. The first transition at that point whose mean Kane energy is 1 eV or more lies 1.12 eV higher.", "Direct absorption that is under 1 per μm, but can still matter in a thick piece, begins at the least direct gap of 6.58 eV.", "Some polarisation reaches 1 per μm at 6.84 eV, and at 7.43 eV all of them do, a spread of 0.58 eV.", "Up to 14 eV, the mean ε₂, smoothed, has a peak of 4.2 at 9.9 eV."]}, "run_times": {"this_property": ["HSE06 single point with band energies (19 atoms, 24 k-points, bands at 1 k-point): 46 s on 16 vCPUs (AMD EPYC).", "r²SCAN single point with independent-particle optics, 2 runs (19 atoms, 81 k-points): 31 s (1 k-point for the optics, 55 empty bands) and 12 min (72 empty bands) on 4 vCPUs (AMD EPYC).", "Together these used 61 vCPU-minutes."]}}